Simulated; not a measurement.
{"formula": "Ca2NiSi", "space_group": "R3m", "property": "one free layer's structure and bands, and the energy to peel it off the crystal", "method": {"name": "r²SCAN+rVV10", "program": "dft", "known_error": "In our tests its exfoliation energies lay within the wide scatter of measurements for three crystals and 35% under the one measurement for a fourth, and of gapless layers only graphene has been compared, whose work function it put 0.3 eV too low."}, "notes": ["Those differ slightly, which adds to the error of any difference between the runs, and can by itself fail a check.", "Energies are for each Å² that the layer has in the crystal.", "The layer's values leave out spin–orbit coupling.", "The layer was relaxed with about 14 Å of vacuum between its images, keeping its symmetry, and wasn't tested for distortions or unstable vibrations. Its cell is converged to about 0.3% by its stress, with any steps made between relaxations in fixed cells.", "The space group and the ground state are the bulk crystal's, as are the sizes of the errors in the later notes, though their warnings about the method hold for the layer too."], "caution": "Some of these results are doubtful; see the notes after them.", "structure": {"free_layer": {"layer_group_in_its_standard_setting": "p-6m2", "cell": {"a": 4.068, "b": 4.068, "gamma": 120.0}, "columns": ["element", "x", "y", "height_Å"], "atoms": [["Ca", 0.0, 0.0, -1.796], ["Ca", 0.0, 0.0, 1.796], ["Ni", 0.3333, 0.6667, 0.0], ["Si", 0.6667, 0.3333, 0.0]], "relaxed_in": "r²SCAN+rVV10"}, "bulk_crystal": {"cell": {"a": 3.99, "c": 22.659}, "sites": [["Ca", "3a", 0, 0, 0], ["Ca", "3a", 0, 0, 0.1709], ["Ni", "3a", 0, 0, 0.4185], ["Si", "3a", 0, 0, 0.7522]], "relaxed_in": "r²SCAN+rVV10", "starting_structure": "a calculated one from the Alexandria database"}}, "values": {"exfoliation_energy_meV_per_Å2": 52.6, "exfoliation_energy_meV_per_atom": 181, "layer_band_gap_eV": 0.0, "layer_work_function_eV": 2.99, "layer_magnetic_order": "none", "layer_thickness_between_outermost_nuclei_Å": 3.59, "layer_strain_when_freed_percent": 2.0, "layer_spacing_in_the_crystal_Å": 7.55, "shortest_contact_between_layers_Å": 4.34}, "ground_state": {"method": "r²SCAN+rVV10", "program": "dft", "energy_above_hull_meV_per_atom": 29, "magnetic_order": "none"}, "notes_on_the_results": {"notes": ["The layer's bands touch or nearly do, so in this method any gap is under 0.05 eV.", "The shortest contact between the crystal's layers is Ca–Ca, which may be partly a chemical bond, unlike those in the van der Waals crystals of our tests."]}, "run_times": {"this_property": ["r²SCAN+rVV10 single point, 2 runs (4 atoms, 1,764 k-points): 30 to 35 s each on 4 vCPUs (AMD EPYC).", "r²SCAN+rVV10 single point, 4 runs (4 atoms, 196 k-points, cell with vacuum): from 14 s to 2.6 min (spin-polarised) on 4 vCPUs, summing to 5.5 min.", "r²SCAN+rVV10 relaxation in a fixed cell, 3 runs (4 atoms, 196 k-points, cell with vacuum): from 42 s (4 steps) to 53 s (3 steps) on 4 vCPUs, summing to 2.4 min.", "r²SCAN+rVV10 single point with band energies (4 atoms, 196 k-points, bands at 96 k-points, cell with vacuum): 46 s on 4 vCPUs (AMD EPYC).", "Together these used 39 vCPU-minutes."]}}